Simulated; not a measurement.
{"formula": "YMnF7", "space_group": "P2_1/c", "property": "relaxed structure and formation energy", "method": {"name": "r²SCAN+U (U = 1.7 eV on Mn)", "program": "dft", "known_error": "On oxides and halides with a U in our tests, it missed measured formation enthalpies by 0.03 eV per atom and volumes by 1% on average. Its competing phases and elements may have used one too. Put on one zero, their energies agreed within 0.13 meV per atom in nine of ten, but about one magnetic run in fifty ended in another state."}, "notes": ["A learned potential took the relaxation's first steps, and DFT finished it. No distortion of lower symmetry was looked for, except any that an order of spins or orbitals brings, so the crystal may be unstable against one.", "The hull is built from a list of measured and predicted phases of these elements, in the same method. Most of those were relaxed by a learned potential and then loosely by DFT, which in a few left the potential's cell as it was.", "The energies of the metals with a U, and of O₂, F₂ and Cl₂, each have a shift that is fitted to measured formation enthalpies.", "In our tests on fluorides of Cr and Co, the method favoured the metal's higher valence by about 0.2 eV per metal atom, which bears on the energy above the hull.", "A label such as F1 counts that element's sites, in the structure's order.", "The formation energy is relative to hcp Y (ferromagnetic in r²SCAN, unlike the real metal; the moments lower that metal by about 40 meV per Y atom), Mn's fitted energy and F₂'s fitted energy.", "Our list of phases has no other structure of this formula, so none was compared.", "In our tests on five chlorides and bromides, the gap in r²SCAN with a U was up to 1.5 eV too narrow. We have tested no fluoride, whose gap may be several eV too narrow.", "r²SCAN+U can choose the wrong magnetic order, or give one to a crystal that really has none."], "caution": "Some of these results are doubtful; see the notes after them.", "values": {"formation_energy_eV_per_atom": -3.412, "energy_above_hull_meV_per_atom": 0, "band_gap_eV": 3.59, "gap_is_direct": true, "least_direct_gap_eV": 3.59, "density_g_per_cm3": 3.92, "volume_Å3_per_atom": 13.03, "magnetic_order": "antiferromagnetic", "kind_of_order_is_decided_in_this_method": false, "net_moment_μB_per_formula_unit": 0.0, "dimensions_of_bonding": 3, "is_polar": false, "nearest_neighbours_Å": {"Mn–F": 1.8, "Y–F": 2.16}, "neighbours": {"Y": "8 F at 2.16 to 2.39 Å", "Mn": "6 F (2 at 1.80, 2 at 1.81 and 2 at 1.82 Å) [MnF₆ octahedron]", "F1": "2 Y at 2.16 and 2.18 Å (142° apart)", "F2, F3, F4, F5, F6 and F7": "1 Mn at 1.80 to 1.82 Å and 1 Y at 2.25 to 2.39 Å"}, "shortest_distances_of_other_pairs_Å": {"Y–Mn": 3.91}, "lowest_mixture_of_other_formulas": [{"formula": "MnF4", "space_group": "I4_1/a", "share_of_atoms": 0.556, "formation_energy_eV_per_atom": -2.434, "structure_is_from": "the Materials Project"}, {"formula": "YF3", "space_group": "Pnma", "share_of_atoms": 0.444, "formation_energy_eV_per_atom": -4.502, "structure_is_from": "the Materials Project"}], "energy_above_that_mixture_meV_per_atom": -59}, "structure": {"cell": {"a": 8.622, "b": 5.317, "c": 11.582, "beta": 117.95}, "sites": [["Y", "4e", 0.1889, 0.238, 0.2637], ["Mn", "4e", 0.2744, 0.7417, 0.043], ["F", "4e", 0.0351, 0.6061, 0.7261], ["F", "4e", 0.0385, 0.7402, 0.953], ["F", "4e", 0.2603, 0.5551, 0.1693], ["F", "4e", 0.2729, 0.0224, 0.1302], ["F", "4e", 0.2808, 0.0458, 0.4608], ["F", "4e", 0.2924, 0.5695, 0.4207], ["F", "4e", 0.4887, 0.2291, 0.3633]], "relaxed_in": "r²SCAN+U (U = 1.7 eV on Mn)", "before_relaxation": {"source": "a guess, made by putting other elements into another crystal's structure, and relaxing or resizing it with learned potentials", "space_group": "P2_1/c", "cell": {"a": 8.599, "b": 5.382, "c": 11.558, "beta": 117.65}, "sites": [["Y", "4e", 0.1908, 0.2401, 0.2649], ["Mn", "4e", 0.2745, 0.7422, 0.0434], ["F", "4e", 0.0352, 0.6009, 0.7274], ["F", "4e", 0.0386, 0.7372, 0.9537], ["F", "4e", 0.26, 0.5447, 0.1658], ["F", "4e", 0.2711, 0.0131, 0.135], ["F", "4e", 0.2887, 0.0335, 0.4583], ["F", "4e", 0.2929, 0.5598, 0.4243], ["F", "4e", 0.4887, 0.2359, 0.3608]]}}, "notes_on_the_results": {"notes": ["The lowest orders that were compared lie within 1 meV per magnetic atom of each other, so in this method the crystal would order only below about 10 K, if at all, unless other pairs of spins couple more strongly.", "Through its 8 F, Y shares corners with 2 Y and 6 Mn. Through its 6 F, Mn shares corners with 6 Y.", "The relaxed crystal is itself among the listed phases, one built by analogy with a form of YSnF₇.", "The magnetic order is undecided, since the lowest states are too close to rank with confidence.", "The gap depends on the order: in r²SCAN+U and on the same k-points, another state, with a net moment of 1.5 μB per formula unit, has a gap that is 0.09 eV narrower.", "Occupations of the d shells' natural orbitals, out of 1 for each spin, with U = 1.7 eV on Mn: Mn, majority 0.99 × 3, 0.39 × 2 and minority 0.29 × 2, 0.14, 0.13 × 2.", "The band gap is direct, at the zone-boundary point k = (0, 0.5, 0). The conduction bands are as low at the zone-boundary point k = (0.5, 0.5, 0), to within 0.01 eV. Here k is in the reciprocal axes of the conventional cell."]}, "run_times": {"relaxation_and_ground_state": ["The learned potential PET-OMat, first guess at the structure, which DFT may not use (36 atoms): 10 s on 4 vCPUs (Intel Xeon).", "r²SCAN+U single point, 19 runs (spin-polarised): from 12 s (36 atoms, 24 k-points, light settings) to 94 s (36 atoms, 96 k-points) on 16 vCPUs (AMD EPYC), summing to 8.5 min.", "r²SCAN+U single point (36 atoms, 24 k-points, light settings): 23 s on 4 vCPUs (AMD EPYC).", "r²SCAN+U relaxation (36 atoms, 24 k-points, spin-polarised, 6 steps): 37 s on 16 vCPUs (AMD EPYC).", "r²SCAN+U single point with band energies, 2 runs (36 atoms, 96 k-points, spin-polarised): 77 s (bands at 26 k-points) and 1.7 min (bands at 57 k-points) on 16 vCPUs (AMD EPYC).", "Together these used 3.3 vCPU-hours."]}}